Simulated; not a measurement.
{"formula": "Ca3Ce2TiP6", "space_group": "C2/m", "property": "spin–orbit splittings at the band edges", "method": {"name": "r²SCAN with spin–orbit coupling", "program": "dft", "known_error": "In our tests on 11 semiconductors with no atom heavier than tellurium, r²SCAN's split-off energies were typically 5% under the measured ones (in Carrier and Wei, arXiv:cond-mat/0403409), while its gaps are usually too narrow, and its spin splittings have had only one test against measurement (Sakano et al., arXiv:1205.3005)."}, "notes": ["The bands, and so the gap, were made self-consistent with spin–orbit coupling, with no atom moved.", "The crystal has an inversion, which with time reversal keeps every level twofold, so no band's spins are split.", "Coordinates of k are in the reciprocal axes of the conventional cell.", "The remaining notes are on the crystal's structure and ground state.", "r²SCAN leaves the 4f electron of trivalent Ce at the Fermi level, which can make an insulator a metal. A partly filled 4f shell has several states in r²SCAN, and a calculation can end in one that is up to 0.1 eV per atom above the lowest."], "caution": "The crystal's structure or ground state is in some doubt; see the notes after the results.", "values": {"r²SCAN_gap_without_the_coupling_eV": 0.46, "r²SCAN_gap_with_the_coupling_eV": 0.43, "valence_top_at": "Γ", "conduction_bottom_at": "zone-boundary point k = (0, 1, 0)", "valence_spin_splitting_meV": 0, "valence_spin_splitting_coefficient_α_eV_Å": 0, "conduction_spin_splitting_meV": 0, "conduction_spin_splitting_coefficient_α_eV_Å": 0}, "structure": {"cell": {"a": 6.932, "b": 12.014, "c": 7.009, "beta": 109.39}, "sites": [["Ca", "2a", 0, 0, 0], ["Ca", "4g", 0, 0.3305, 0], ["Ce", "4h", 0, 0.1662, 0.5], ["Ti", "2d", 0, 0.5, 0.5], ["P", "4i", 0.264, 0, 0.7243], ["P", "8j", 0.2309, 0.3438, 0.7248]], "relaxed_in": "r²SCAN", "starting_structure": "a calculated one from the Alexandria database"}, "ground_state": {"method": "r²SCAN", "program": "dft", "energy_above_hull_meV_per_atom": 56, "magnetic_order": "none"}, "notes_on_the_results": {"notes": ["Without the coupling, the valence edge at Γ has three levels within 162 meV. With it, the second pair of levels there lies 41 meV lower than the first, and the third 183 meV lower. The closest fit to one threefold level has a split-off energy of 63 meV. That doesn't count as a value, since unrelated levels can fit an energy so far under their spread by chance.", "Without the coupling, the conduction edge isn't a threefold level that lies clear of the other bands, so it gets no split-off energy.", "The remaining notes are on the crystal's structure and ground state.", "In r²SCAN, a gap as narrow as this crystal's is often half the real one, or less.", "Its Ce comes out tetravalent, with no moment, which is doubtful in a compound without N, O, F or Cl: in our tests Ce was trivalent in all 30 such compounds that had a gap and a measured structure, though most of their formulas ask for that. So the real crystal, if it exists, may have moments on Ce, and then a narrower gap or none, whatever the method's usual error."]}, "run_times": {"this_property": ["r²SCAN+SOC single point with band energies (12 atoms, 4×4×4 k-mesh, with a search for the band edges over many further k-points): 21 s on 16 vCPUs (Intel Xeon)."]}}